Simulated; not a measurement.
{"material": "amorphous SiO₂/largely crystalline HfO₂ with an oxide layer of 50% Gd and 50% Zr", "family": "dipole layers between amorphous silica and largely crystalline hafnia", "design": {"dopant": "Gd", "codopant": "Zr", "share": 50}, "added_cations_1e14_per_cm2": {"Gd": 3.63, "Zr": 3.63}, "method": "Learned potentials made this structure. NEP89 quenched the two films, and PET-MAD relaxed them, and then, with every mass set to 25 u, melted the middle of the stack at 5000 K, held it at 3200 K for 4.5 ps, cooled it to 1400 K in 9 ps and then to 100 K, and relaxed it. r²SCAN in VASP at 420 eV (PAW, Γ point, dipole correction) then relaxed it for up to 12 steps, towards 0.12 eV/Å. Atoms tagged 0 stayed where the potentials put them, and those tagged 2 moved as one body. A threshold shift is the vacuum step of a blank, which is the same stack with a layer of HfO₂, less this stack's. The learned potential is poor for open 4f shells, so it melted Y in place of Gd, and only the DFT relaxation tells the two apart. There Gd is trivalent, with its 4f electrons held in the core, so their levels are left out of the gap. Our DFT code has no PAW file of Eu, Gd or Yb with 4f in the core, so VASP calculated these cells. The undoped ones are our DFT code's.", "check_against_measurements": "This method missed its check: for six elements, differences between mean shifts were 0.32 V off, where 0.25 was allowed and predicting no change gives 0.44. That supports a large change's direction, and not its size. The other quantities are unchecked. Measured with Gd alone, in other stacks: about −0.35 V from a cap of unknown dose, though +0.11 V without the gate's silicon overlayer (Caraveo-Frescas et al., Applied Physics Letters, 2012). No measured shift was compared for Zr.", "limits": "There is no silicon channel, gate metal or fixed charge, and the layer was put at the interface by hand. The potentials have no explicit long-range electrostatics. PET-MAD's energies favour large dipoles more than r²SCAN's do, so it probably exaggerates differences between layers. The slab's free faces can set its gap. The melt's height is fixed by an assumed volume for each oxide, which the added thickness mostly repeats.", "note": "This is one small glass. Its step scatters from glass to glass by 0.6 to 1.2 V, depending on the layer, so only the mean of many is a prediction. A state's shares are of its weight inside VASP's PAW spheres, and another division would give other shares.", "zero_of_the_shifts": "The blank only adds HfO₂ to HfO₂, which should shift nothing, yet its vacuum step lies 0.26 ± 0.05 V from that of the stack with no layer, for an unknown cause. So the zero of these shifts is unsure by about that much, and those from the blank were mostly more negative than the measured ones. This layer's mean shift is negative from the blank and positive from the stack with no layer, so the calculation doesn't show which way it moves a threshold.", "threshold_shift_of_all_cells_V": {"mean": -0.202, "standard_error": 0.063, "cells": 128, "mean_from_the_stack_with_no_layer": 0.063}, "r2SCAN": {"vacuum_step_hafnia_less_silica_eV": -1.583, "slab_gap_eV": 4.168, "highest_filled_state_shares": {"Si": 0.0, "O": 0.96, "Hf": 0.01, "Gd": 0.01, "Zr": 0.01}, "lowest_empty_state_shares": {"Si": 0.0, "O": 0.15, "Hf": 0.56, "Gd": 0.26, "Zr": 0.03}, "threshold_shift_V": 0.178, "largest_force_left_eV_per_angstrom": 0.446, "dopants": {"Gd": {"effective_coordination_number": 5.9, "oxygen_bond_angstrom": 2.331, "share_of_its_oxygens_on_Si": 0.33, "share_of_its_oxygens_on_Hf": 0.62}, "Zr": {"effective_coordination_number": 5.02, "oxygen_bond_angstrom": 2.082, "share_of_its_oxygens_on_Si": 0.37, "share_of_its_oxygens_on_Hf": 0.47}}, "Si_O_Si_bridges": 44, "oxygens_on_one_Si": 9, "O_O_bonds": 0}, "structure_from_the_learned_potentials": {"cell_angstrom": [10.5, 10.5, 29.0], "elements": "Si O Si O O Si Si O Si O O O O Si O Si O O O O Si O Si O O Si Si Si O O O O Si O O Si O O O Si O O O Si O Si O O O O O O O Si Si O O O O O O O Si Si Si O Si O O Si O O O Hf O O O Hf Hf O Hf O O O O O O O O O O Hf O O O Hf O O O Hf O O O O O Hf O O O Hf O Hf O Hf Hf O Hf O O O O O Hf Hf O Hf Hf O O O Hf O Hf Hf O O Hf O O O Hf O Hf Hf O O Gd Gd Gd O Zr O O O Zr O Zr O O O O Zr O Gd O O", "tags": "0000110001101111111110100001111010101101010011010100110011100000000011001221112122121221222111111121221122212212212212111222111122122112212221111111111111111111111111", "positions_angstrom": [[4.75, 7.036, 8.529], [2.42, 5.132, 5.783], [0.911, 1.338, 6.048], [9.968, 1.146, 5.279], [5.627, 0.049, 11.613], [7.436, 5.695, 9.199], [4.015, 5.354, 6.161], [6.361, 6.863, 8.739], [9.177, 10.267, 5.712], [10.07, 8.367, 9.448], [4.952, 2.94, 13.834], [8.077, 5.046, 7.882], [8.975, 3.841, 11.437], [4.236, 0.573, 11.007], [6.709, 4.481, 10.044], [9.69, 9.623, 10.436], [3.148, 4.913, 10.099], [8.229, 9.867, 11.114], [4.476, 0.904, 9.406], [2.1, 8.627, 9.484], [1.776, 4.79, 9.234], [4.184, 5.686, 7.77], [3.074, 8.287, 10.712], [8.884, 2.545, 7.994], [4.571, 6.675, 5.372], [6.017, 2.934, 6.136], [1.333, 4.062, 6.376], [7.136, 0.633, 11.408], [2.648, 7.024, 11.755], [10.325, 5.872, 12.314], [2.966, 4.427, 12.588], [9.097, 10.41, 7.352], [0.351, 9.602, 13.216], [2.568, 8.235, 5.392], [7.072, 4.689, 12.722], [8.727, 3.839, 7.02], [2.295, 2.643, 14.162], [7.026, 1.068, 9.673], [7.56, 3.459, 5.931], [9.844, 5.16, 10.96], [10.188, 4.301, 6.383], [6.945, 2.326, 11.801], [1.618, 2.688, 5.542], [0.97, 7.788, 8.744], [1.333, 6.261, 8.768], [3.5, 2.914, 13.101], [4.386, 8.223, 7.468], [0.227, 9.286, 11.66], [6.209, 0.022, 7.388], [9.962, 0.571, 9.716], [0.701, 8.116, 7.21], [10.209, 9.089, 5.191], [0.526, 4.382, 10.16], [3.567, 5.551, 11.546], [6.171, 10.5, 5.758], [0.667, 1.459, 7.648], [8.753, 6.072, 10.115], [3.578, 1.838, 11.841], [4.291, 7.497, 9.988], [5.818, 1.536, 5.296], [7.659, 10.104, 5.182], [1.819, 3.884, 7.898], [4.148, 8.184, 5.846], [5.887, 1.155, 8.497], [1.2, 8.951, 5.906], [4.926, 4.071, 5.743], [9.696, 1.158, 8.238], [5.078, 9.391, 5.256], [9.642, 9.109, 14.221], [7.331, 3.831, 11.386], [1.77, 10.483, 5.918], [5.759, 2.565, 7.706], [4.166, 7.744, 19.922], [4.275, 2.455, 23.394], [0.275, 9.458, 21.806], [6.603, 5.94, 18.167], [4.147, 4.21, 20.04], [5.32, 9.515, 19.591], [6.941, 7.705, 22.291], [9.258, 7.89, 16.707], [4.278, 5.953, 23.393], [3.132, 0.705, 23.816], [9.388, 7.736, 19.619], [5.574, 7.703, 23.763], [9.107, 5.702, 18.055], [0.277, 5.957, 21.805], [5.526, 9.457, 21.807], [3.735, 5.957, 18.18], [0.322, 4.204, 23.76], [8.051, 2.455, 22.002], [8.054, 5.955, 22.0], [10.438, 5.824, 19.806], [6.883, 9.375, 18.015], [1.242, 2.676, 18.163], [6.655, 4.224, 20.167], [5.218, 5.985, 19.705], [3.84, 9.326, 18.014], [1.29, 0.696, 20.102], [8.382, 4.205, 23.813], [7.822, 7.573, 18.338], [5.523, 2.456, 21.807], [3.134, 7.706, 23.815], [9.317, 4.12, 19.979], [1.44, 7.678, 20.119], [0.272, 2.454, 21.803], [9.527, 2.454, 23.39], [3.131, 4.206, 23.818], [9.236, 2.785, 14.418], [5.573, 4.204, 23.763], [9.53, 9.454, 23.394], [6.649, 0.702, 20.01], [9.526, 5.954, 23.391], [0.325, 0.706, 23.762], [7.79, 4.131, 18.524], [1.69, 4.205, 22.29], [2.804, 9.456, 22.003], [2.7, 7.725, 18.442], [5.526, 5.954, 21.806], [9.322, 0.48, 19.321], [6.697, 7.701, 20.098], [1.381, 4.26, 20.21], [8.384, 0.707, 23.818], [4.277, 9.455, 23.392], [6.94, 0.705, 22.292], [3.835, 2.593, 18.095], [0.044, 9.47, 19.77], [0.305, 9.37, 16.066], [6.537, 2.553, 18.131], [2.801, 2.456, 22.005], [2.804, 5.954, 22.003], [5.226, 2.368, 19.672], [5.574, 0.707, 23.765], [1.69, 0.704, 22.288], [0.005, 6.312, 16.683], [0.311, 5.356, 15.039], [8.052, 9.455, 22.01], [1.692, 7.705, 22.289], [4.133, 0.658, 19.811], [8.383, 7.702, 23.817], [0.324, 7.706, 23.762], [6.939, 4.205, 22.289], [9.134, 10.475, 16.49], [7.815, 0.879, 17.789], [10.403, 2.347, 19.575], [9.031, 2.583, 17.97], [1.536, 8.852, 14.034], [9.002, 4.837, 13.82], [2.016, 6.658, 14.054], [7.6, 9.553, 14.78], [7.445, 0.556, 13.227], [5.754, 5.829, 14.065], [5.005, 5.915, 12.078], [7.087, 4.371, 15.15], [6.786, 7.458, 14.416], [2.71, 4.174, 18.62], [3.317, 9.737, 11.342], [6.904, 2.395, 14.319], [6.893, 1.097, 15.833], [3.929, 6.176, 14.724], [1.513, 7.571, 16.302], [1.32, 0.612, 16.108], [0.577, 1.975, 14.797], [1.206, 5.8, 18.209], [2.58, 0.756, 18.149], [0.438, 0.707, 13.377], [1.088, 9.314, 18.08]]}, "structure_after_r2SCAN": {"cell_angstrom": [10.5, 10.5, 29.0], "elements": "Si O Si O O Si Si O Si O O O O Si O Si O O O O Si O Si O O Si Si Si O O O O Si O O Si O O O Si O O O Si O Si O O O O O O O Si Si O O O O O O O Si Si Si O Si O O Si O O O Hf O O O Hf Hf O Hf O O O O O O O O O O Hf O O O Hf O O O Hf O O O O O Hf O O O Hf O Hf O Hf Hf O Hf O O O O O Hf Hf O Hf Hf O O O Hf O Hf Hf O O Hf O O O Hf O Hf Hf O O Gd Gd Gd O Zr O O O Zr O Zr O O O O Zr O Gd O O", "tags": "0000110001101111111110100001111010101101010011010100110011100000000011001221112122121221222111111121221122212212212212111222111122122112212221111111111111111111111111", "positions_angstrom": [[4.75, 7.036, 8.529], [2.42, 5.132, 5.783], [0.911, 1.338, 6.048], [9.968, 1.146, 5.279], [5.583, -0.03, 11.522], [7.427, 5.695, 9.199], [4.015, 5.354, 6.161], [6.361, 6.863, 8.739], [9.177, 10.267, 5.712], [10.036, 8.326, 9.373], [4.79, 3.068, 13.825], [8.077, 5.046, 7.882], [8.872, 3.968, 11.551], [4.19, 0.551, 10.977], [6.702, 4.493, 10.085], [9.653, 9.579, 10.341], [3.108, 4.856, 10.075], [8.178, 9.734, 10.991], [4.462, 0.928, 9.392], [2.104, 8.63, 9.462], [1.721, 4.775, 9.235], [4.184, 5.686, 7.77], [3.057, 8.266, 10.699], [8.884, 2.545, 7.994], [4.571, 6.675, 5.372], [6.017, 2.934, 6.136], [1.333, 4.062, 6.376], [7.116, 0.505, 11.326], [2.6, 6.976, 11.688], [10.253, 5.958, 12.356], [2.754, 4.371, 12.539], [9.097, 10.41, 7.352], [0.216, 9.674, 13.051], [2.568, 8.235, 5.392], [6.826, 4.31, 12.856], [8.727, 3.839, 7.02], [2.154, 2.528, 14.132], [7.041, 1.01, 9.63], [7.56, 3.459, 5.931], [9.795, 5.219, 11.001], [10.188, 4.301, 6.383], [6.95, 2.198, 11.715], [1.618, 2.688, 5.542], [0.97, 7.788, 8.744], [1.325, 6.257, 8.778], [3.344, 2.88, 13.089], [4.386, 8.223, 7.468], [0.237, 9.274, 11.519], [6.209, 0.022, 7.388], [9.929, 0.566, 9.712], [0.701, 8.116, 7.21], [10.209, 9.089, 5.191], [0.461, 4.421, 10.194], [3.472, 5.472, 11.536], [6.171, 10.5, 5.758], [0.667, 1.459, 7.648], [8.721, 6.106, 10.124], [3.552, 1.804, 11.844], [4.293, 7.489, 9.994], [5.818, 1.536, 5.296], [7.659, 10.104, 5.182], [1.819, 3.884, 7.898], [4.148, 8.184, 5.846], [5.887, 1.155, 8.497], [1.2, 8.951, 5.906], [4.926, 4.071, 5.743], [9.696, 1.158, 8.238], [5.078, 9.391, 5.256], [9.436, 9.075, 13.901], [7.254, 3.738, 11.399], [1.77, 10.483, 5.918], [5.759, 2.565, 7.706], [3.803, 7.5, 19.494], [3.858, 2.217, 22.908], [-0.142, 9.221, 21.32], [6.136, 5.775, 17.631], [3.695, 3.979, 19.645], [4.922, 9.251, 19.121], [6.524, 7.467, 21.805], [8.935, 7.585, 16.169], [3.861, 5.716, 22.907], [2.715, 0.468, 23.33], [9.013, 7.5, 19.099], [5.157, 7.466, 23.277], [8.683, 5.466, 17.582], [-0.14, 5.719, 21.319], [5.108, 9.22, 21.321], [3.314, 5.719, 17.769], [-0.095, 3.967, 23.274], [7.634, 2.217, 21.516], [7.636, 5.718, 21.514], [9.883, 5.504, 19.397], [6.457, 9.08, 17.543], [0.79, 2.533, 17.63], [6.217, 4.011, 19.566], [4.834, 5.718, 19.227], [3.472, 9.082, 17.59], [0.894, 0.496, 19.638], [7.964, 3.968, 23.327], [7.417, 7.308, 17.842], [5.106, 2.219, 21.321], [2.716, 7.468, 23.329], [8.823, 3.843, 19.436], [1.073, 7.563, 19.717], [-0.145, 2.216, 21.317], [9.11, 2.216, 22.904], [2.714, 3.968, 23.332], [8.906, 2.782, 14.238], [5.156, 3.966, 23.277], [9.113, 9.216, 22.908], [6.282, 0.437, 19.523], [9.109, 5.716, 22.905], [-0.092, 0.468, 23.276], [7.282, 3.866, 17.732], [1.273, 3.968, 21.804], [2.386, 9.218, 21.517], [2.319, 7.503, 18.078], [5.109, 5.717, 21.32], [8.93, 0.285, 18.984], [6.332, 7.431, 19.623], [0.881, 3.952, 19.759], [7.967, 0.469, 23.332], [3.86, 9.218, 22.906], [6.523, 0.468, 21.806], [3.423, 2.398, 17.685], [-0.36, 9.24, 19.326], [-0.016, 9.162, 15.764], [6.081, 2.233, 17.666], [2.384, 2.218, 21.519], [2.387, 5.716, 21.517], [4.815, 2.171, 19.215], [5.156, 0.469, 23.279], [1.273, 0.467, 21.802], [-0.282, 6.071, 16.4], [0.164, 4.937, 14.918], [7.635, 9.218, 21.524], [1.275, 7.468, 21.803], [3.784, 0.423, 19.379], [7.966, 7.465, 23.331], [-0.093, 7.469, 23.276], [6.522, 3.968, 21.803], [8.755, 10.085, 16.308], [7.403, 0.598, 17.517], [9.978, 2.155, 19.088], [8.598, 2.299, 17.487], [1.335, 8.9, 13.946], [8.642, 5.033, 13.834], [1.699, 6.571, 13.862], [7.388, 9.25, 14.603], [7.396, 0.4, 13.089], [5.438, 5.429, 14.149], [4.917, 5.725, 12.104], [6.876, 4.058, 15.481], [6.86, 6.828, 14.306], [2.28, 3.961, 18.215], [3.278, 9.716, 11.339], [6.86, 2.212, 14.133], [6.641, 0.811, 15.53], [3.671, 6.166, 14.587], [1.193, 7.348, 15.997], [0.821, 0.489, 15.809], [0.305, 2.023, 14.648], [0.808, 5.646, 17.968], [2.209, 0.528, 17.744], [0.193, 0.787, 13.158], [0.756, 9.096, 17.696]]}, "run_times": ["melt and quench of 2 cells with the learned potential PET-MAD, 64 runs (166 atoms): 2,068 to 4,930 s each on 4 vCPUs (AMD EPYC, Intel Xeon).", "r²SCAN relaxation in VASP, 128 runs (166 atoms): 1,004 to 11,550 s each on 16 vCPUs (AMD EPYC, Intel Xeon).", "HSE06 single point in VASP, 4 runs (166 atoms): 1,607 to 2,056 s each on 16 vCPUs (AMD EPYC, Intel Xeon)."]}